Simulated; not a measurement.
{"material": "P6/mmm NbAu₂(10-10) on P6₃/mmc Ta₂GaC(0001)", "family": "joints between two conductors", "design": {"substrate": "Ta2GaC", "film": "NbAu2", "fit": 1}, "method": "One abrupt interface between two stoichiometric slabs in vacuum, at 0 K, with the film strained to the substrate. Indices are on the axes of each space group's standard setting. Each crystal was relaxed beforehand in r²SCAN+rVV10 in VASP. The learned potential PET-MAD ranked its faces and endings, and with D3 chose the arrangement, and but for magnetic metals and some other magnets set the film's thinning and inner displacements and each slab's far face, which DFT holds as they are. r²SCAN+rVV10 in our DFT code (PAW, 480 eV, dipole correction) relaxed up to 6 Å on each side of the interface, and the same atoms of each slab alone, for up to three pairs of endings. The values are those of the pair with the highest work of separation less the cost of its two cuts, which is the potential's less what the bare slabs gain in DFT.", "check_against_measurements": {"summary": "The works were compared with published values for 30 pairs. The 6 pairs of solid elements, whose values rest on estimated surface energies, were 0.27 J/m² off (root mean square), but the 24 of a metal on a carbide, nitride or boride, mostly measured as liquid drops and then raised by 28% (the median by which the solid metals' calculated surface energies exceed their liquids' measured surface tensions), were 1.3 J/m² too high on average, and their differences hardly beat predicting none (1.15 against 1.26 J/m²). The work functions of 41 faces, nearly all of elements, were 0.31 eV off, and 0.11 eV too low on average. Works between other compounds, and the distance, are unchecked. About a fifth of the library was added after this comparison: most of its magnets, ordered alloys and semimetals, every crystal of over 24 atoms, and those with Pr, Nd or a noble gas.", "properties": {"work of separation": {"bar": "missed, with an error in a change of 1.18 J/m², against a bar of 0.45 and 1.44 for predicting no change", "least_change_taken_as_resolved": "1.45 J/m²"}, "contact potential": {"bar": "missed, with an error in a change of 0.41 eV, against a bar of 0.30 and 0.82 for predicting no change", "least_change_taken_as_resolved": "0.45 eV"}}}, "warnings": ["Nothing tests how far the two crystals would react in time, or whether this interface could be grown. Other faces, endings or oxygen contents can give very different values."], "substrate": {"formula": "Ta2GaC", "space_group": "P6_3/mmc", "lattice_lengths_A": [3.097, 3.097, 13.534], "face": "(0001)", "cells_in_the_ending": 1, "outer_planes_before_relaxing": "Ta, C at 1.2 Å, Ta at 2.5 Å", "on_the_relaxed_bare_face": "each element's outermost atom lies at a depth of 0.0 Å for Ta, 1.2 Å for C and 4.6 Å for Ga", "bare_work_function_eV": 5.08}, "film": {"formula": "NbAu2", "space_group": "P6/mmm", "lattice_lengths_A": [4.65, 4.65, 2.733], "face": "(10-10)", "cells_in_the_ending": 1, "outer_planes_before_relaxing": "Nb, Au at 1.3 Å, Au at 2.7 Å", "on_the_relaxed_bare_face": "each element's outermost atom lies at a depth of 0.0 Å for Nb and 0.9 Å for Au", "note": "The lattice lengths are the unstrained crystal's, and the bare levels the strained film's.", "bare_work_function_eV": 4.16}, "fit": "2 cells of NbAu₂(10-10) on 3 of Ta₂GaC(0001), with [1-21-3] along [1-100], in 24.9 Å² and 42 atoms; the film is strained by −0.1% and −1.9% in the plane and +1.0% along its normal", "values": {"work_of_separation_J_per_m2": 5.08, "shortest_distance_across_A": 2.76, "contact_potential_eV": -0.93}, "standard_errors": {}, "definitions": {"work_of_separation_J_per_m2": "The energy to part the interface into two relaxed slabs, with the film still strained.", "shortest_distance_across_A": "The shortest distance between an atom of the substrate and one of the film.", "contact_potential_eV": "The film's work function less the substrate's, on the bare faces that join."}, "search": ["the learned potential PET-MAD, with D3's dispersion, relaxed 48 placings of 6 pairs of endings, and has a work of separation of 5.46 J/m² for this one", "Ta₂GaC ends, before relaxing and in one cell of its face, in Ta, C at 1.2 Å, Ta at 2.5 Å", "NbAu₂ ends, before relaxing and in one cell of its face, in Nb, Au at 1.3 Å, Au at 2.7 Å"], "other_endings": ["in the same DFT with NbAu₂ ending in Au, Nb at 1.3 Å, Au at 2.7 Å, which ranks 0.32 J/m² behind: contact potential +0.40 eV and work of separation 4.53 J/m², with a bare work function of 5.48 eV for NbAu₂ and Au–Ta nearest across (its joined cell's furthest atom, of Ta, moved 0.27 Å)", "in the same DFT with Ta₂GaC ending in Ga, Ta at 2.1 Å, which ranks 1.07 J/m² behind: contact potential −0.31 eV and work of separation 4.08 J/m², with a bare work function of 4.46 eV for Ta₂GaC and Nb–Ga nearest across (its joined cell's furthest atom, of Ga, moved 0.31 Å)"], "bonding": "shortest distance across 2.76 Å (Nb–Ta, the film's atom first); contacts within 1.17 times their covalent radii and 0.7 Å of both atoms' shortest: Nb–Ta 28.1 per nm² at 2.76–3.46 Å, Au–Ta 4.0 per nm² at 3.10 Å", "structure": {"cell_A": [[0.0, 5.363, 0.0], [-4.645, -2.682, 0.0], [0.0, 0.0, 38.4]], "symbols": "Ga Ta C Ta Ga Ta C Ta Ga Ta C Ta Ga Ta C Ta Ga Ta C Ta Ga Ta C Ta Au Au Nb Au Au Nb Au Au Nb Au Au Nb Au Au Nb Au Au Nb", "substrate_atoms": 24, "positions_from_the_learned_potential_A": [[-3.09, 1.79, 7.05], [-1.55, 0.9, 9.18], [-3.09, 0.0, 10.41], [-3.1, 1.79, 11.67], [-1.55, 0.89, 13.82], [-3.09, 1.79, 15.98], [-3.07, 0.01, 17.2], [-1.56, 0.9, 18.62], [-4.64, -0.89, 7.05], [-3.1, -1.78, 9.18], [-4.64, -2.68, 10.41], [-4.64, -0.89, 11.67], [-3.1, -1.79, 13.82], [-0.01, 1.78, 15.97], [-0.04, 0.03, 17.23], [-3.1, -1.76, 18.4], [-1.55, 4.47, 7.05], [-4.64, 0.9, 9.18], [-1.55, 2.68, 10.41], [-1.55, -0.89, 11.67], [0.0, 3.58, 13.82], [-1.54, -0.87, 15.97], [-1.54, 2.66, 17.2], [-0.02, 3.57, 18.4], [-2.78, -1.07, 31.35], [-1.61, 0.94, 29.97], [-3.93, -0.4, 28.68], [-1.62, 0.94, 27.28], [-0.46, 2.95, 25.97], [-2.77, 1.61, 24.58], [-2.76, -1.05, 23.31], [-1.61, 0.94, 21.7], [-3.94, -0.42, 20.76], [-0.46, 2.96, 31.35], [-3.94, 2.28, 29.97], [-1.61, 3.63, 28.68], [-3.94, 2.28, 27.28], [-2.78, -1.07, 25.97], [-0.45, 0.27, 24.58], [-0.46, 2.93, 23.31], [-3.93, 2.28, 21.82], [-1.6, 3.64, 20.76]], "relaxed_positions_A": [[-3.09, 1.79, 7.05], [-1.55, 0.9, 9.18], [-3.09, 0.0, 10.41], [-3.1, 1.79, 11.67], [-1.55, 0.89, 13.82], [-3.09, 1.78, 15.97], [-3.07, 0.01, 17.21], [-1.57, 0.91, 18.62], [-4.64, -0.89, 7.05], [-3.1, -1.78, 9.18], [-4.64, -2.68, 10.41], [-4.64, -0.89, 11.67], [-3.1, -1.79, 13.82], [-0.01, 1.78, 15.98], [-0.03, 0.02, 17.24], [-3.1, -1.77, 18.42], [-1.55, 4.47, 7.05], [-4.64, 0.9, 9.18], [-1.55, 2.68, 10.41], [-1.55, -0.89, 11.67], [0.0, 3.58, 13.82], [-1.54, -0.88, 15.98], [-1.54, 2.66, 17.21], [-0.01, 3.57, 18.42], [-2.79, -1.05, 31.37], [-1.62, 0.95, 29.99], [-3.94, -0.38, 28.7], [-1.62, 0.95, 27.3], [-0.46, 2.96, 25.99], [-2.75, 1.6, 24.56], [-2.78, -1.04, 23.32], [-1.62, 0.95, 21.72], [-3.96, -0.39, 20.76], [-0.47, 2.97, 31.37], [-3.94, 2.29, 29.99], [-1.62, 3.64, 28.7], [-3.95, 2.29, 27.3], [-2.79, -1.06, 25.99], [-0.5, 0.31, 24.58], [-0.47, 2.95, 23.32], [-3.94, 2.29, 21.8], [-1.62, 3.65, 20.76]], "largest_force_eV_per_A": 0.035}, "run_times": ["structure search with the learned potential PET-MAD and D3 (42 atoms): 85 s on 16 vCPUs (Intel Xeon).", "r²SCAN+rVV10 relaxation of a slab in our DFT code, 7 runs (18 to 42 atoms): 36 to 214 s each on 16 vCPUs (AMD EPYC, Intel Xeon).", "r²SCAN+rVV10 single point of a slab in our DFT code, 7 runs (18 to 42 atoms): 20 to 118 s each on 16 vCPUs (AMD EPYC, Intel Xeon)."]}